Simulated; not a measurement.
{"formula": "Ti6Ir2N", "space_group": "C2/m", "property": "relaxed structure and formation energy", "method": {"name": "r²SCAN", "program": "dft", "known_error": "On alloys and other crystals with few anions or none in our tests, it missed measured formation enthalpies by 0.05 eV per atom and volumes by 1.5% on average. Its competing phases and elements may have used any of our builds. Put on one zero, their energies agreed within 0.13 meV per atom in nine of ten, but about one magnetic run in fifty ended in another state."}, "notes": ["The values with spin–orbit coupling rest on a further run, with no atom moved. All the others leave it out.", "The hull is built from a list of measured and predicted phases of these elements, in the same method. Most of those were relaxed by a learned potential and then loosely by DFT, which in a few left the potential's cell as it was.", "In our tests the cohesive energies of 22 transition metals missed by 0.4 eV per atom on average, and a compound carries its elements' errors in proportion.", "The states at the Fermi level are averaged over about 0.1 eV.", "A label such as Ti1 counts that element's sites, in the structure's order.", "The formation energy is relative to ω-Ti (lower in r²SCAN than its usual form), fcc Ir and N₂ molecules.", "Our list of phases has no other structure of this formula, so none was compared."], "structure": {"cell": {"a": 9.945, "b": 5.715, "c": 5.795, "beta": 125.5}, "sites": [["Ti", "4i", 0.2493, 0, 0.1746], ["Ti", "8j", 0.0419, 0.2475, 0.2902], ["Ir", "4i", 0.247, 0, 0.7444], ["N", "2a", 0, 0, 0]], "relaxed_in": "r²SCAN", "before_relaxation": {"source": "a guess, made by putting other elements into a known structure and scaling its cell", "space_group": "P2_1/c", "cell": {"a": 5.504, "b": 5.978, "c": 9.987, "beta": 121.83}, "sites": [["Ti", "4e", 0.1025, 0.0314, 0.2416], ["Ti", "4e", 0.2383, 0.6849, 0.0615], ["Ti", "4e", 0.3804, 0.1817, 0.0646], ["Ir", "4e", 0.3154, 0.1044, 0.7554], ["N", "2a", 0, 0, 0]]}}, "values": {"formation_energy_eV_per_atom": -0.924, "energy_above_hull_meV_per_atom": 83, "cohesive_energy_eV_per_atom": 6.16, "band_gap_eV": 0.0, "states_at_fermi_level_per_eV_per_atom": 0.83, "unenhanced_sommerfeld_coefficient_mJ_per_K2_per_mol_of_atoms": 1.95, "density_g_per_cm3": 8.49, "volume_Å3_per_atom": 14.9, "magnetic_order": "none", "formation_energy_with_spin_orbit_eV_per_atom": -0.927, "band_gap_with_spin_orbit_eV": 0.0, "states_at_fermi_level_with_spin_orbit_per_eV_per_atom": 0.83, "dimensions_of_bonding": 3, "is_polar": false, "nearest_neighbours_Å": {"Ti–N": 2.05, "Ti–Ir": 2.48}, "neighbours": {"Ti1": "1 N at 2.06 Å, 3 Ir (1 at 2.48 and 2 at 2.89 Å) and 8 Ti at 2.88 to 2.96 Å", "Ti2": "1 N at 2.05 Å, 4 Ir (2 at 2.62 to 2.65 and 2 at 3.10 to 3.15 Å) and 9 Ti (8 at 2.83 to 2.99 and 1 at 3.37 Å)", "Ir": "11 Ti at 2.48 to 3.15 Å", "N": "6 Ti (4 at 2.05 and 2 at 2.06 Å) [NTi₆ octahedron]"}, "lowest_mixture_of_other_formulas": [{"formula": "Ti2Ir", "space_group": "I4/mmm", "share_of_atoms": 0.667, "formation_energy_eV_per_atom": -0.781, "structure_is_by_analogy": true}, {"formula": "Ti2N", "space_group": "P4_2/mnm", "share_of_atoms": 0.333, "formation_energy_eV_per_atom": -1.458, "structure_is_from": "the Materials Project"}], "energy_above_that_mixture_meV_per_atom": 83}, "notes_on_the_results": {"notes": ["DFT reaches this structure both by itself and after a learned potential has taken the relaxation's first steps. No distortion of lower symmetry was looked for, except any that an order of spins or orbitals brings, so the crystal may be unstable against one.", "The crystal's relaxation began in space group P2_1/c with 18 atoms in the primitive cell, and ended within 0.03 Å of the higher symmetry of space group C2/m.", "No lower state came from starting with parallel or opposed spins."]}, "run_times": {"relaxation_and_ground_state": ["The learned potential PET-MAD, first guess at the structure, which DFT may not use (18 atoms): 15 s on 4 vCPUs (Intel Xeon).", "r²SCAN single point, 17 runs: from 7 s (9 atoms, 6×6×6 k-mesh, light settings) to 73 s (18 atoms, 36 k-points, spin-polarised) on 4 vCPUs, summing to 10 min.", "r²SCAN single point, 21 runs: from 9 s (9 atoms, 700 k-points) to 32 s (18 atoms, 108 k-points, spin-polarised, light settings) on 16 vCPUs, summing to 6.3 min.", "r²SCAN relaxation, 6 runs: from 21 s (18 atoms, 60 k-points, 12 steps) to 2.5 min (18 atoms, 150 k-points, spin-polarised, 19 steps) on 16 vCPUs, summing to 6.3 min.", "r²SCAN single point with band energies (9 atoms, 7×7×7 k-mesh, bands at 418 k-points): 12 s on 16 vCPUs (AMD EPYC).", "r²SCAN single point with density of states (9 atoms, 5×5×5 k-mesh, 10×10×10 k-mesh for the density of states): 4 s on 16 vCPUs (AMD EPYC).", "r²SCAN+SOC single point with density of states (9 atoms, 5×5×5 k-mesh, 10×10×10 k-mesh for the density of states): 29 s on 16 vCPUs (AMD EPYC).", "Together these used 4.3 vCPU-hours."]}}